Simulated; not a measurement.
{"material": "amorphous B₀.₇Al₀.₃O₁.₅ on Si", "family": "amorphous insulators on silicon, germanium and other cubic channels", "design": {"channel": "Si", "host": "B", "guest": "Al", "share": 0.3, "nitrogen": 0}, "what": "one cell of amorphous B₀.₇Al₀.₃O₁.₅", "formula": "Al15B35O75", "method": "Quenched from the melt with the learned potential PET-MAD, which also gave the vibrations, and relaxed with its cell in r²SCAN (our DFT code). The gap with vibrations is from one snapshot, so its difference from the gap at rest is noisy. A gap is at Γ. It passes over one filled level for every 20 anions, and up to as many empty ones that are spread over fewer than ten atoms. The optical permittivity is from r²SCAN in VASP.", "check_against_measurements": {"summary": "This method failed its check, against internal photoemission from one group on 12 channels and photoemission from seven groups on silicon. Between channels, a change in the insulator's conduction edge over the channel's valence edge was 0.68 eV off (root mean square), where 0.5 was allowed and predicting no change gives 0.70. A change of insulator was 0.69 eV off for electrons, against 0.64, and 0.87 for holes, against 0.92. Without silica, both were about twice as far off as predicting no change. Against internal photoemission, the conduction edges of insulators other than silica lay 0.5 eV too low on silicon, on average, and 0.5 eV too high on germanium. Barriers for holes were 0.7 eV too high on average, and Al₂O₃'s and HfO₂'s on silicon 0.9 to 2.3 eV too high. Nine of the alloy channels weren't compared, SiGe among them. The channel's gap, which the barrier for electrons subtracts, is unchecked, as are the density, the permittivity and the bonds.", "properties": {}}, "caveats": ["By our own rule, a cell is partly crystallised if its cations' strongest Bragg peak is over half a perfect crystal's. Glassy ones have 0.15 to 0.4 of it, and some lie between.", "The hybrid's gaps of these glasses can miss those of real films by about 2 eV either way. Silica's is 9.9 eV against a measured 8.9 (Afanas'ev and Stesmans, 2000)."], "quench_ps": 14.1, "partly_crystallised": false, "density_g_cm3": 2.023, "optical_permittivity_zz": 2.149, "gap_ev": {"r2scan": 5.704, "hse06": 6.866, "dielectric_dependent_pbe0": 9.84, "dielectric_dependent_pbe0_with_vibrations": 9.41}, "cations": {"Al": {"anions_around": 4.2, "median_bond_angstrom": 1.766}, "B": {"anions_around": 3.114, "median_bond_angstrom": 1.376}}, "largest_force_left_ev_angstrom": 0.032, "structure_from_learned_potential": {"lattice_angstrom": [[11.79, 0.0, 0.0], [0.0, 11.79, 0.0], [0.0, 0.0, 11.79]], "sites_fractional": [["O", 0.3211, 0.5091, 0.1316], ["O", 0.8607, 0.9488, 0.3737], ["B", 0.6682, 0.1278, 0.5945], ["O", 0.5043, 0.4251, 0.844], ["B", 0.0951, 0.7571, 0.3437], ["O", 0.1063, 0.2548, 0.4169], ["O", 0.3696, 0.165, 0.4953], ["Al", 0.4693, 0.2599, 0.5385], ["Al", 0.0782, 0.1421, 0.502], ["O", 0.1464, 0.6929, 0.7892], ["O", 0.9794, 0.025, 0.1716], ["O", 0.4228, 0.8957, 0.0952], ["B", 0.4872, 0.9958, 0.0832], ["Al", 0.6682, 0.3364, 0.4613], ["O", 0.9059, 0.1884, 0.057], ["Al", 0.4859, 0.9562, 0.6145], ["O", 0.3631, 0.6146, 0.9691], ["B", 0.1146, 0.601, 0.3859], ["O", 0.8826, 0.8058, 0.155], ["Al", 0.9678, 0.3274, 0.0869], ["O", 0.9003, 0.6686, 0.2961], ["O", 0.2999, 0.4134, 0.5086], ["O", 0.7843, 0.0441, 0.1463], ["B", 0.0624, 0.8915, 0.0012], ["O", 0.4887, 0.8533, 0.7174], ["O", 0.9873, 0.6602, 0.6832], ["Al", 0.2355, 0.4349, 0.6462], ["O", 0.6855, 0.3615, 0.781], ["O", 0.7763, 0.1522, 0.6195], ["O", 0.4293, 0.0946, 0.0725], ["O", 0.8569, 0.4604, 0.7785], ["Al", 0.8456, 0.146, 0.9181], ["B", 0.6164, 0.394, 0.8653], ["O", 0.8993, 0.0562, 0.7998], ["O", 0.0606, 0.8552, 0.3093], ["O", 0.1064, 0.4928, 0.4016], ["Al", 0.9292, 0.9064, 0.2533], ["B", 0.1812, 0.2182, 0.0854], ["O", 0.6857, 0.4082, 0.1661], ["O", 0.1555, 0.1182, 0.767], ["B", 0.494, 0.804, 0.4343], ["O", 0.3436, 0.0584, 0.8969], ["B", 0.0939, 0.0323, 0.1352], ["B", 0.7555, 0.541, 0.5401], ["O", 0.6009, 0.9899, 0.0943], ["O", 0.0589, 0.5013, 0.7827], ["B", 0.3453, 0.1174, 0.9935], ["O", 0.9089, 0.8479, 0.5413], ["B", 0.9438, 0.9545, 0.8439], ["O", 0.1518, 0.1269, 0.1555], ["B", 0.5934, 0.6467, 0.1257], ["O", 0.0256, 0.2011, 0.6396], ["B", 0.2362, 0.7694, 0.7763], ["B", 0.4607, 0.7527, 0.7543], ["O", 0.5869, 0.7492, 0.4842], ["O", 0.8969, 0.6091, 0.1044], ["O", 0.8839, 0.1702, 0.2646], ["O", 0.721, 0.0818, 0.9588], ["O", 0.6779, 0.6078, 0.5886], ["O", 0.8489, 0.6044, 0.4801], ["O", 0.1973, 0.0625, 0.5312], ["B", 0.892, 0.697, 0.1788], ["B", 0.8413, 0.5948, 0.3595], ["O", 0.9351, 0.8562, 0.7909], ["O", 0.4571, 0.9008, 0.4791], ["O", 0.768, 0.5193, 0.3158], ["B", 0.8028, 0.3602, 0.8007], ["B", 0.7646, 0.4216, 0.2506], ["O", 0.3857, 0.557, 0.3182], ["O", 0.933, 0.4425, 0.0013], ["O", 0.8566, 0.2693, 0.8403], ["B", 0.9212, 0.5556, 0.0065], ["B", 0.8446, 0.2721, 0.2787], ["O", 0.9922, 0.973, 0.9481], ["Al", 0.9081, 0.108, 0.6572], ["B", 0.5787, 0.6484, 0.5387], ["B", 0.9515, 0.5113, 0.8176], ["O", 0.0648, 0.6952, 0.4501], ["O", 0.6497, 0.5746, 0.0552], ["O", 0.1334, 0.9378, 0.0824], ["O", 0.7548, 0.4293, 0.5327], ["B", 0.4506, 0.6596, 0.2733], ["O", 0.4813, 0.587, 0.539], ["O", 0.9584, 0.042, 0.5256], ["Al", 0.1918, 0.3691, 0.3998], ["B", 0.3528, 0.6066, 0.0797], ["O", 0.4438, 0.7549, 0.3403], ["B", 0.3265, 0.4804, 0.2425], ["B", 0.4399, 0.3928, 0.7496], ["O", 0.3407, 0.7144, 0.763], ["O", 0.5551, 0.6156, 0.2304], ["O", 0.357, 0.0357, 0.6498], ["B", 0.8845, 0.1098, 0.1563], ["O", 0.1118, 0.3097, 0.0862], ["O", 0.1907, 0.3036, 0.6895], ["O", 0.2727, 0.2082, 0.0161], ["O", 0.2859, 0.3857, 0.2859], ["O", 0.7492, 0.314, 0.3348], ["O", 0.9317, 0.6077, 0.8979], ["O", 0.1562, 0.6674, 0.2966], ["O", 0.6531, 0.3915, 0.9747], ["B", 0.1275, 0.2103, 0.7061], ["Al", 0.4057, 0.5843, 0.8331], ["Al", 0.2677, 0.0229, 0.7774], ["O", 0.5644, 0.7512, 0.0825], ["B", 0.6618, 0.4597, 0.0668], ["O", 0.6053, 0.04, 0.6256], ["O", 0.0616, 0.7835, 0.972], ["O", 0.46, 0.312, 0.6764], ["O", 0.5234, 0.664, 0.7905], ["O", 0.8817, 0.3665, 0.216], ["O", 0.3838, 0.7, 0.1527], ["O", 0.2224, 0.8807, 0.7807], ["Al", 0.9491, 0.7105, 0.5502], ["Al", 0.0073, 0.737, 0.8402], ["O", 0.6151, 0.2117, 0.5251], ["O", 0.1665, 0.5621, 0.6262], ["Al", 0.4205, 0.4863, 0.4532], ["B", 0.3052, 0.0892, 0.5531], ["B", 0.7012, 0.0412, 0.064], ["B", 0.4589, 0.79, 0.1068], ["B", 0.9077, 0.9422, 0.4768], ["B", 0.0944, 0.5965, 0.7093], ["O", 0.5206, 0.3742, 0.4452], ["O", 0.3497, 0.4701, 0.7446]]}, "structure_after_r2scan": {"lattice_angstrom": [[11.768, -0.484, 0.092], [-0.484, 11.604, -0.224], [0.092, -0.224, 11.944]], "sites_fractional": [["O", 0.3304, 0.4898, 0.1272], ["O", 0.8687, 0.9211, 0.3782], ["B", 0.6582, 0.1452, 0.591], ["O", 0.5138, 0.4408, 0.8297], ["B", 0.1244, 0.7751, 0.3475], ["O", 0.0876, 0.2655, 0.4337], ["O", 0.362, 0.1546, 0.4939], ["Al", 0.4725, 0.251, 0.5273], ["Al", 0.0621, 0.1503, 0.5154], ["O", 0.1387, 0.6674, 0.8042], ["O", 0.9799, 0.0281, 0.1895], ["O", 0.4197, 0.8821, 0.0929], ["B", 0.475, 0.9947, 0.0921], ["Al", 0.6616, 0.3427, 0.4359], ["O", 0.9078, 0.1721, 0.0672], ["Al", 0.463, 0.9669, 0.6178], ["O", 0.3872, 0.6015, 0.972], ["B", 0.1391, 0.6182, 0.3826], ["O", 0.9143, 0.7977, 0.1561], ["Al", 0.9747, 0.3186, 0.0779], ["O", 0.9453, 0.6609, 0.287], ["O", 0.298, 0.4115, 0.5034], ["O", 0.7808, 0.0234, 0.1568], ["B", 0.0302, 0.9108, 0.9816], ["O", 0.4657, 0.8692, 0.7209], ["O", 0.9972, 0.6551, 0.6751], ["Al", 0.2412, 0.4249, 0.6438], ["O", 0.6668, 0.321, 0.8597], ["O", 0.7648, 0.1725, 0.6257], ["O", 0.4143, 0.0853, 0.0722], ["O", 0.8294, 0.4271, 0.7982], ["Al", 0.846, 0.1069, 0.9305], ["B", 0.6097, 0.4138, 0.8879], ["O", 0.86, 0.0277, 0.7813], ["O", 0.0882, 0.8705, 0.314], ["O", 0.1229, 0.5078, 0.3938], ["Al", 0.9524, 0.8982, 0.2636], ["B", 0.1866, 0.2266, 0.0778], ["O", 0.7183, 0.4212, 0.1319], ["O", 0.1418, 0.1073, 0.7772], ["B", 0.4795, 0.8099, 0.442], ["O", 0.334, 0.0477, 0.8938], ["B", 0.0837, 0.0529, 0.1312], ["B", 0.7617, 0.5596, 0.5167], ["O", 0.5844, 0.0092, 0.1259], ["O", 0.0278, 0.4778, 0.7589], ["B", 0.3387, 0.109, 0.9906], ["O", 0.9301, 0.849, 0.5487], ["B", 0.9025, 0.9323, 0.8257], ["O", 0.1493, 0.1478, 0.1604], ["B", 0.6218, 0.6777, 0.1605], ["O", 0.018, 0.1979, 0.6596], ["B", 0.2277, 0.7532, 0.7866], ["B", 0.4505, 0.7643, 0.7571], ["O", 0.5751, 0.7728, 0.4926], ["O", 0.9544, 0.6042, 0.0961], ["O", 0.8712, 0.1695, 0.2727], ["O", 0.7133, 0.0515, 0.9747], ["O", 0.6994, 0.6448, 0.5531], ["O", 0.8725, 0.6066, 0.4661], ["O", 0.1751, 0.0684, 0.5343], ["B", 0.9347, 0.6897, 0.1722], ["B", 0.8712, 0.5945, 0.3473], ["O", 0.9069, 0.8276, 0.7828], ["O", 0.4336, 0.9028, 0.4858], ["O", 0.7882, 0.5234, 0.3003], ["B", 0.7839, 0.3241, 0.8404], ["B", 0.7818, 0.426, 0.229], ["O", 0.3896, 0.5444, 0.3138], ["O", 0.9414, 0.4288, 0.9928], ["O", 0.8474, 0.2371, 0.8604], ["B", 0.943, 0.5441, 0.9984], ["B", 0.8397, 0.2734, 0.2698], ["O", 0.941, 0.9714, 0.9351], ["Al", 0.885, 0.1125, 0.6629], ["B", 0.5881, 0.6645, 0.5251], ["B", 0.9304, 0.4879, 0.8144], ["O", 0.0932, 0.7116, 0.4523], ["O", 0.7083, 0.6241, 0.1089], ["O", 0.1073, 0.9781, 0.0464], ["O", 0.7386, 0.4467, 0.5143], ["B", 0.4536, 0.6567, 0.2795], ["O", 0.5016, 0.5807, 0.5243], ["O", 0.9336, 0.0502, 0.5282], ["Al", 0.1844, 0.3747, 0.3998], ["B", 0.3705, 0.5897, 0.0798], ["O", 0.4341, 0.751, 0.3483], ["B", 0.3262, 0.465, 0.2374], ["B", 0.452, 0.3979, 0.7349], ["O", 0.3354, 0.7106, 0.784], ["O", 0.5674, 0.6301, 0.2512], ["O", 0.3315, 0.0356, 0.6494], ["B", 0.8792, 0.0987, 0.169], ["O", 0.1196, 0.3143, 0.0654], ["O", 0.1995, 0.291, 0.6955], ["O", 0.2767, 0.2054, 0.0106], ["O", 0.2715, 0.3723, 0.2791], ["O", 0.7393, 0.32, 0.308], ["O", 0.9292, 0.5917, 0.8919], ["O", 0.185, 0.6884, 0.2982], ["O", 0.6335, 0.4919, 0.9733], ["B", 0.1237, 0.2006, 0.7185], ["Al", 0.419, 0.5838, 0.8319], ["Al", 0.2503, 0.0126, 0.779], ["O", 0.5825, 0.7735, 0.1143], ["B", 0.6881, 0.5105, 0.0725], ["O", 0.5802, 0.0654, 0.6272], ["O", 0.0439, 0.8033, 0.9513], ["O", 0.4741, 0.3166, 0.661], ["O", 0.5231, 0.6837, 0.7777], ["O", 0.8928, 0.364, 0.2081], ["O", 0.4003, 0.6856, 0.1571], ["O", 0.2066, 0.8628, 0.774], ["Al", 0.9721, 0.7136, 0.5474], ["Al", 0.999, 0.7276, 0.8274], ["O", 0.6189, 0.2157, 0.5062], ["O", 0.1695, 0.5468, 0.6333], ["Al", 0.425, 0.4781, 0.4451], ["B", 0.2866, 0.0877, 0.555], ["B", 0.6926, 0.0281, 0.0828], ["B", 0.4695, 0.7878, 0.1183], ["B", 0.909, 0.9355, 0.4826], ["B", 0.0878, 0.5776, 0.7081], ["O", 0.5131, 0.3629, 0.4266], ["O", 0.3623, 0.4698, 0.7318]]}, "run_times": ["r²SCAN and HSE06 on the channel's crystal in our DFT code (8 atoms): 26 s on 16 vCPUs (Intel Xeon).", "melt, quench and vibrations of the glass with PET-MAD, 6 runs (125 atoms): 2,327 to 3,425 s each on 4 vCPUs (AMD EPYC).", "r²SCAN relaxation of the glass in our DFT code, 6 runs (125 atoms): 206 to 721 s each on 16 vCPUs (AMD EPYC, Intel Xeon).", "levels of the glass in our DFT code, once with HSE06 and twice with dielectric-dependent PBE0, 6 runs (125 atoms): 221 to 334 s each on 16 vCPUs (AMD EPYC).", "melt and quench of the insulator on the channel with PET-MAD, 10 runs (244 atoms): 514 to 1,695 s each on 16 vCPUs (AMD EPYC, Intel Xeon).", "r²SCAN relaxation of the stack in our DFT code, 10 runs (244 atoms): 116 to 311 s each on 16 vCPUs (AMD EPYC, Intel Xeon)."]}